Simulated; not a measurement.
{"formula": "CaPdIrO6", "space_group": "P-31c", "property": "phonon spectrum", "method": {"name": "harmonic phonons by finite displacements in r²SCAN", "program": "The DFT code for the forces and phonopy 4.13 for the interpolation, with our own scripts for the force constants and sums", "known_error": "In our tests of r²SCAN on magnetic insulators, mostly with a U, the highest optical frequency at Γ, without any longitudinal shift, was typically 1% from the measured one and at worst 35% (17 crystals), and the entropy, which lacks the spins' part, up to 22% too low (4)."}, "notes": ["The force constants are from frozen waves at 4 distinct wavevectors, on a superlattice that is at least 10 Å across.", "The LO–TO splitting is from Born charges and ε∞ found by perturbation theory with PBEsol+U, on the crystal as relaxed in PBEsol+U, with a U of 2.5 eV on Ir, so the longitudinal modes and the highest frequency are less sure than the rest.", "The sums over the modes are given whether or not the crystal survives to each temperature, and leave out anharmonicity, thermal expansion and the spins' part.", "An instability between the calculated wavevectors could be missed, as could a weak one to a uniform strain.", "The Debye temperature is that of a Debye spectrum with the same mean frequency, and can lie far from the usual one, which rests on the sound waves.", "The dispersion's lines are in the reciprocal axes of the conventional cell, and run from Γ up to the wave that doubles the primitive cell. A point with * is interpolated, which is least sure for the lowest branches, and can make a real mode imaginary. At ζ = 0 the longitudinal modes have their shift for that direction.", "The values leave out spin–orbit coupling.", "The remaining notes are on the crystal's structure and ground state.", "The magnetic orders were compared without spin–orbit coupling, which is strong on Ir, and can change which is lowest.", "r²SCAN can choose the wrong magnetic order, or give one to a crystal that really has none."], "caution": "The crystal's structure or ground state is in some doubt; see the notes after the results.", "structure": {"cell": {"a": 5.168, "c": 9.963}, "sites": [["Ca", "2b", 0, 0, 0], ["Pd", "2c", "1/3", "2/3", 0.25], ["Ir", "2d", "2/3", "1/3", 0.25], ["O", "12i", 0.0092, 0.3691, 0.6434]], "relaxed_in": "r²SCAN", "starting_structure": "a calculated one from the Alexandria database"}, "values": {"has_imaginary_modes": false, "highest_frequency_cm-1": 701, "optical_frequencies_at_gamma_cm-1": [64, 64, 88, 161, 173, 173, 184, 188, 192, 192, 231, 231, 248, 248, 257, 258, 269, 286, 286, 287, 287, 317, 317, 330, 330, 334, 348, 508, 508, 513, 513, 517, 521, 541, 541, 542, 542, 569, 570, 579, 580, 580, 586, 586, 604, 604, 613, 613, 662, 689, 701], "frequencies_at_zone_boundary_cm-1": {"A": [43, 43, 43, 43, 62, 62, 184, 184, 184, 184, 184, 184, 221, 221, 239, 239, 239, 239, 282, 282, 286, 286, 286, 286, 324, 324, 324, 324, 342, 342, 510, 510, 510, 510, 519, 519, 542, 542, 542, 542, 570, 570, 583, 583, 583, 583, 608, 608, 608, 608, 653, 653, 696, 696], "M": [62, 68, 74, 97, 106, 123, 145, 151, 163, 166, 181, 185, 195, 203, 213, 228, 234, 244, 246, 249, 260, 278, 282, 301, 306, 319, 331, 339, 351, 354, 501, 507, 521, 522, 538, 541, 543, 544, 546, 547, 565, 565, 581, 591, 594, 599, 602, 606, 613, 637, 638, 661, 688, 689], "L": [71, 71, 81, 81, 114, 114, 153, 153, 166, 166, 178, 178, 194, 194, 218, 218, 240, 240, 254, 254, 266, 266, 291, 291, 314, 314, 334, 334, 353, 353, 504, 504, 522, 522, 539, 539, 544, 544, 547, 547, 565, 565, 588, 588, 593, 593, 605, 605, 620, 620, 654, 654, 688, 688]}, "dispersion_cm-1": {"(ζ, 0, 0)": {"ζ = 0": [0, 0, 0, 64, 64, 88, 161, 173, 174, 184, 188, 192, 201, 231, 231, 248, 248, 257, 258, 269, 286, 287, 287, 288, 317, 318, 330, 330, 334, 348, 508, 513, 513, 517, 521, 540, 541, 542, 542, 561, 569, 570, 579, 580, 580, 586, 586, 604, 613, 613, 640, 662, 689, 701], "ζ = 1/4*": [38, 58, 64, 73, 103, 108, 154, 157, 171, 173, 177, 186, 187, 227, 230, 230, 239, 243, 256, 266, 267, 275, 292, 299, 312, 318, 323, 334, 348, 350, 507, 508, 518, 519, 531, 540, 542, 543, 548, 554, 566, 568, 577, 585, 590, 593, 594, 608, 614, 627, 647, 648, 687, 697], "ζ = 1/2": [62, 68, 74, 97, 106, 123, 145, 151, 163, 166, 181, 185, 195, 203, 213, 228, 234, 244, 246, 249, 260, 278, 282, 301, 306, 319, 331, 339, 351, 354, 501, 507, 521, 522, 538, 541, 543, 544, 546, 547, 565, 565, 581, 591, 594, 599, 602, 606, 613, 637, 638, 661, 688, 689]}, "(ζ, ζ, 0)": {"ζ = 0": [0, 0, 0, 64, 64, 88, 161, 173, 174, 184, 188, 192, 201, 231, 231, 248, 248, 257, 258, 269, 286, 287, 287, 288, 317, 318, 330, 330, 334, 348, 508, 513, 513, 517, 521, 540, 541, 542, 542, 561, 569, 570, 579, 580, 580, 586, 586, 604, 613, 613, 640, 662, 689, 701], "ζ = 1/3*": [86, 86, 109, 109, 115, 115, 136, 136, 148, 148, 184, 193, 201, 201, 205, 215, 218, 218, 261, 269, 269, 273, 298, 298, 314, 314, 327, 327, 353, 357, 512, 514, 516, 516, 535, 535, 541, 541, 541, 545, 566, 566, 588, 588, 591, 600, 600, 600, 637, 640, 640, 650, 689, 689], "ζ = 1/2": [62, 68, 74, 97, 106, 123, 145, 151, 163, 166, 181, 185, 195, 203, 213, 228, 234, 244, 246, 249, 260, 278, 282, 301, 306, 319, 331, 339, 351, 354, 501, 507, 521, 522, 538, 541, 543, 544, 546, 547, 565, 565, 581, 591, 594, 599, 602, 606, 613, 637, 638, 661, 688, 689]}, "(0, 0, ζ)": {"ζ = 0": [0, 0, 0, 64, 64, 88, 173, 173, 182, 184, 192, 192, 197, 231, 231, 248, 248, 257, 258, 286, 286, 287, 287, 287, 317, 317, 330, 330, 334, 348, 508, 508, 513, 513, 517, 521, 541, 541, 542, 542, 569, 570, 580, 580, 586, 586, 604, 604, 613, 613, 628, 662, 689, 701], "ζ = 1/4*": [23, 23, 35, 59, 59, 81, 177, 177, 183, 184, 190, 190, 203, 233, 233, 240, 245, 245, 272, 286, 286, 286, 287, 287, 319, 319, 328, 328, 336, 346, 508, 508, 512, 512, 518, 520, 541, 541, 542, 542, 569, 570, 581, 581, 585, 585, 605, 605, 611, 611, 637, 662, 691, 700], "ζ = 1/2": [43, 43, 43, 43, 62, 62, 184, 184, 184, 184, 184, 184, 221, 221, 239, 239, 239, 239, 282, 282, 286, 286, 286, 286, 324, 324, 324, 324, 342, 342, 510, 510, 510, 510, 519, 519, 542, 542, 542, 542, 570, 570, 583, 583, 583, 583, 608, 608, 608, 608, 653, 653, 696, 696]}}, "density_of_states": {"bin_width_cm-1": 40, "percent_of_modes": [0, 5, 4, 5, 9, 8, 9, 8, 8, 0, 0, 0, 7, 12, 12, 7, 4, 4]}, "mean_frequency_cm-1": 378, "mean_frequency_by_element_cm-1": {"Ca": 197, "Pd": 259, "Ir": 194, "O": 458}, "debye_temperature_of_the_mean_frequency_K": 724, "widest_gap_cm-1": 140, "branch_groups": [{"branches": 30, "range_cm-1": [0, 361], "kinetic_energy_percent": {"O": 46, "Ca": 20, "Ir": 18, "Pd": 16}}, {"branches": 12, "range_cm-1": [501, 570], "kinetic_energy_percent": {"O": 92}}, {"branches": 10, "range_cm-1": [577, 662], "kinetic_energy_percent": {"O": 92}}, {"branches": 2, "range_cm-1": [686, 701], "kinetic_energy_percent": {"O": 99}}], "zero_point_energy_meV_per_atom": 70.2, "vibrational_free_energy_meV_per_atom": {"50 K": 70, "100 K": 69, "200 K": 60, "298 K": 45, "600 K": -38, "1000 K": -202}, "vibrational_entropy_J_per_K_mol_atoms": {"50 K": 1.3, "100 K": 4.5, "200 K": 11.8, "298 K": 18.3, "600 K": 33.1, "1000 K": 45.2}, "isochoric_heat_capacity_J_per_K_mol_atoms": {"50 K": 2.6, "100 K": 7.1, "200 K": 14.3, "298 K": 18.5, "600 K": 23.0, "1000 K": 24.2}, "isochoric_specific_heat_at_298_K_J_per_g_K": 0.384, "mean_on_site_force_constant_N_per_m": {"Ca": 100, "Pd": 575, "Ir": 707, "O": 225}, "rms_displacement_along_one_axis_at_298_K_Å": {"Ca": 0.085, "Pd": 0.065, "Ir": 0.065, "O": 0.088}, "rms_displacement_along_one_axis_at_0_K_Å": {"Ca": 0.049, "Pd": 0.031, "Ir": 0.028, "O": 0.055}, "rms_displacement_by_axis_at_298_K_Å": {"Ca": {"c": 0.078, "perpendicular to c": 0.088}, "Pd": {"c": 0.077, "perpendicular to c": 0.058}, "Ir": {"c": 0.079, "perpendicular to c": 0.058}, "O": {"c": 0.097, "perpendicular to c": 0.083}}}, "ground_state": {"method": "r²SCAN", "program": "dft", "energy_above_hull_meV_per_atom": 14, "magnetic_order": "antiferromagnetic"}, "notes_on_the_results": {"notes": ["The optical frequencies at Γ are without the shift of the longitudinal modes, which takes none above the highest.", "The zone's boundary is listed only where a wave doubles the cell. The softest mode there has 46% of its kinetic energy on Ir, 25% on Pd and 22% on O, and moves the atoms mostly perpendicular to c.", "The forces are those of its calculated antiferromagnetic order at 0 K.", "The remaining notes are on the crystal's structure and ground state.", "Without a U, the gap in r²SCAN of a compound with moments on an open d shell can be several times too narrow."]}, "run_times": {"this_property": ["r²SCAN single point, 48 runs (spin-polarised): from 27 s (18 atoms, 384 k-points) to 2.9 min (36 atoms, 192 k-points) on 16 vCPUs (AMD EPYC), summing to 95 min.", "PBEsol+U single point, 3 runs (18 atoms, spin-polarised): from 13 s (48 k-points) to 37 s (196 k-points) on 4 vCPUs (AMD EPYC), summing to 86 s.", "PBEsol+U relaxation (18 atoms, 108 k-points, spin-polarised, 5 steps): 16 s on 16 vCPUs (AMD EPYC).", "PBEsol+U single point with band energies, 2 runs (18 atoms, 196 k-points, spin-polarised): 18 s (bands at 15 k-points) and 24 s (bands at 73 k-points) on 16 vCPUs (AMD EPYC).", "PBEsol+U DFPT permittivity and Born charges with their ground state (18 atoms, 196 k-points, further k-points of its own for the field's response, spin-polarised): 83 s on 16 vCPUs (AMD EPYC).", "phonopy, phonon spectrum and thermal properties from given force constants (18 atoms): 13 s on 4 vCPUs (Intel Xeon).", "phonopy, phonon density of states from given force constants (18 atoms): 6 s on 4 vCPUs (Intel Xeon).", "phonopy, phonon dispersion from given force constants (18 atoms): 1 s on 4 vCPUs (Intel Xeon).", "Together these used 26 vCPU-hours."]}}